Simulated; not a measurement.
{"property": "core-level binding energies and their shifts (XPS)", "surface": "aminated monoclinic HfO₂(001), with 3.8 bridging NH₂ and 3.8 bridging OH per nm²", "species": "O3 (ozone), adsorbed whole. 1 of its O is bonded to 1 Hf of the surface; 1 of its O is bonded to 1 N of the surface. It accepts 1 hydrogen bond. Within the slab 1 Hf–N bond opened.", "structure_from": "r²SCAN+rVV10 in our DFT code relaxed it, after a search with a learned potential. It's the lowest structure found in which the adsorbate stays whole, but the search also met a lower product of a reaction. In that functional it lies at -1.24 eV from the clean slab and the free adsorbate.", "series": ["Core levels after adsorption of oxidants on aminated monoclinic HfO₂(001), with 3.8 bridging NH₂ and 3.8 bridging OH per nm², changing the oxidant", "Core levels after adsorption of O3 on monoclinic HfO₂(001), changing how the surface is ended"], "slab": "The slab was cut from the bulk crystal, with 4 trilayers, of which the lowest is held. NH₃ was split on it, at places that were sought with the learned potential PET-MAD and ranked in r²SCAN+rVV10. Its back has the same ending, which is held too. Here its cell has 24 H, 8 N, 67 O and 32 Hf in all, on 1.06 nm², which makes 0.95 of the added species per nm². The clean face is metastable, as a rearranged form of a slab of 128 atoms lies about 0.5 eV lower in r²SCAN+rVV10.", "definition": "A binding energy is the energy that takes one electron out of that atom's core shell, with the other electrons relaxed and the nuclei held, as in the main line of an X-ray photoelectron spectrum (XPS). It counts from the clean face's vacuum level, with the substrate's own lines held where they are on the clean face, as spectra are aligned in practice. A measured spectrum counts from the sample's Fermi level, and so lies several eV lower, so it's the distances between the lines here, the substrate's included, that compare with one. A shift is this line less the other, so that a positive one is a higher binding energy. Its initial-state part is the change in the depth of the shell's Kohn–Sham level without a hole, and its final-state part is the rest, which is negative where the hole is better screened. Satellites, multiplets and vibrations are left out.", "method": "Plane-wave PAW DFT in VASP 6.6.1, in r²SCAN, HSE06 and PBEsol, all on that one structure, with a cutoff of 450 eV, real-space projectors, Gaussian smearing of 0.05 eV, the Γ point, and the Coulomb kernel cut off across the vacuum. The PAW files are H, N_GW, O and Hf_sv_GW. Each energy is the difference of two self-consistent total energies, with and without the hole (ΔSCF). The hole is spherical and has no spin, and the rest of the core is frozen. The runs have no spin. The electron leaves the slab. Our own classical correction turns the thin slab, with a hole in every cell, into a thick solid with one hole. It treats the hole as a charge in a layered dielectric (after Komsa and Pasquarello, Phys. Rev. Lett. 110, 095505, 2013), whose permittivity is the slab's own answer to a field in r²SCAN. With a hole the bands' fillings are held, with few or no empty bands, so VASP's warnings of too few bands and of their order are expected. The energy is minimised until a step gains under 3 meV, or for at most 16 steps (twice, if those still gain over 30), in PBEsol from the ground state's orbitals, and then in each other functional from the last one's. That aims at the state which grows out of the ground state, though where the hole pulls an empty level down, electrons can drift into it. Charges are Bader's, from critic2, and count the hole's own. They're only a rough guide to a shift, since a hole makes its atom's basin swell, and the border between two atoms of one element moves easily. So a species' gain of Bader electrons overstates what the hole draws from the slab, most of all where its atom is bonded to the surface. A bond here is a distance within about 0.4 Å of the sum of two covalent radii.", "scale": "The calculation gives only differences, so each functional is made to match one measured line of each element, which no shift depends on: O 1s at 539.9 eV in H2O gas (as given by Ozaki et al., 2016); Hf 4f7/2 at 14.2 eV from the Fermi level in hafnium (as given by the X-Ray Data Booklet), with HSE06 made to match r²SCAN on HfCl4 gas instead; N 1s at 405.52 eV in NH3 gas (as given by Jana and Herbert, 2023). ", "known_errors": "Our lab check was on OH, water and small molecules on oxides, half of them on TiO₂. r²SCAN missed 14 measured shifts between two lines of one element in one sample by 0.30 eV on average, or 11% of their mean size (HSE06 by 0.31 eV and PBEsol by 0.29 eV), and by 1.1 at most, and had the right sign in 14 of the 14 of 0.2 eV or more. It missed 4 distances between lines of unlike elements by 0.34 eV on average, or 0.16% (HSE06 by 0.26 eV and PBEsol by 0.53 eV), and by 0.5 at most. That met our own marks. It had no case like this one, with such a species on this sort of substrate, so these values' errors may be larger. A transition metal's own line in a compound is less sure: r²SCAN missed 6 measured shifts of Ti, Cr, Fe and Co between gases by 0.45 eV on average, or 18% (HSE06 by 0.30 eV). The scale of Hf is set in a metallic crystal, and carries over to other materials less well. On such scales r²SCAN's binding energies of gases were off from measurements by -0.1 to +0.1 eV for Sn, -1.2 to -0.3 eV for Ti, -1.1 to -0.3 eV for Cr, +0.3 to +0.4 eV for Fe and +0.2 to +0.9 eV for Co (at most 0.3%), and no other element was tested. A distance between such a line and another element's has that error too, and shifts between like compounds should be surer. On the molecules by which we chose the PAW files, r²SCAN's shifts differed on average from those of all-electron PySCF, whose whole core relaxes, by 0.03 eV for O (2%; 8 molecules; 0.05 eV in the final-state part alone), 0.04 eV for Hf (2%; 3 molecules; 0.25 eV in the final-state part alone) and 0.04 eV for N (1%; 8 molecules; 0.02 eV in the final-state part alone). In tests on a few insulators and semiconductors, a line moved by 0.03 eV on average and 0.16 at most with the holes twice as far apart, at the same coverage (21 holes, in PBEsol); by 0.03 eV on average and 0.10 at most with a thicker slab (9 holes, in PBEsol); by 0.01 eV on average and 0.08 at most with a finer k-mesh (15 holes, in PBEsol); by 0.03 eV on average and 0.13 at most with a cutoff of 600 eV and exact projectors (9 holes, in r²SCAN). Between our thin slabs of one compound, the distance of the substrate's own lines from each other varies by up to about 0.4 eV (0.7 in SrTiO₃). No shift of a surface species from a free molecule was checked against measurements, and such a one also has the error of the face's vacuum level. The lines are for this coverage, and include the field of the species in the other cells. In three PBEsol tests outside metals, a quarter of the coverage moved a line by 0.14 to 0.37 eV, or 14 to 27% of the species' change to the vacuum level. A line also depends on its structure: bonds 0.02 Å shorter moved one molecule's Hf 4f by 0.22 eV.", "substrate": {"about": "Its own lines are of a hole on one atom near the clean slab's middle, which is only 5 Å under its outermost atoms, moved by their initial-state shifts to the mean of that element's atoms there.", "binding_energy_eV": {"Hf 4f7/2": {"r²SCAN": 20.8, "HSE06": 20.77, "PBEsol": 20.41}, "O 1s": {"r²SCAN": 534.71, "HSE06": 534.7, "PBEsol": 534.81}}, "standard_deviation_of_those_atoms'_levels_in_r²SCAN_eV": {"Hf": 0.02, "O": 0.16}, "electronic_permittivity_in_the_slab's_middle_in_r²SCAN": 4.3, "change_of_the_vacuum_level_from_the_clean_face's_in_r²SCAN_eV": 0.56}, "lines": [{"line": "O 1s", "atom": "O1", "which_is": "O in O3, bonded to O, and to Hf of the surface", "atoms_like_it_with_itself": 1, "bond_lengths_ang": {"O": [1.41], "surface Hf": [2.12]}, "hydrogen_bonds": ["accepted from N, 2.24 Å from the H"], "height_over_the_clean_face's_outermost_heavy_atom_ang": 0.6, "binding_energy_eV": {"r²SCAN": 535.81, "HSE06": 535.87, "PBEsol": 535.91}, "shifts": [{"from": "the substrate's own line", "eV": {"r²SCAN": 1.1, "HSE06": 1.17, "PBEsol": 1.1}, "initial-state_part_in_r²SCAN_eV": 0.48, "final-state_part_in_r²SCAN_eV": 0.62}, {"from": "free O3's O bonded to O", "eV": {"r²SCAN": -5.94, "HSE06": -5.89, "PBEsol": -5.87}, "initial-state_part_in_r²SCAN_eV": -3.56, "final-state_part_in_r²SCAN_eV": -2.38}], "in_r²SCAN": {"bader_charge_without_and_with_the_hole_e": [-0.6, -0.32], "species'_gain_of_bader_electrons_with_the_hole": 0.35, "correction_for_the_hole's_images_already_included_eV": 3.27}}, {"line": "O 1s", "atom": "O2", "which_is": "O in O3, bonded to O, and to N of the surface", "atoms_like_it_with_itself": 1, "bond_lengths_ang": {"O": [1.44], "surface N": [1.44]}, "height_over_the_clean_face's_outermost_heavy_atom_ang": 1.8, "doubt": "Its energy was slow to settle, probably as electrons drifted into a level that the hole pulls down. So every functional's value may include some or all of that transfer, and a measured line may be split, or lie higher. ", "binding_energy_eV": {"r²SCAN": 538.5, "HSE06": 538.63, "PBEsol": 538.51}, "shifts": [{"from": "the substrate's own line", "eV": {"r²SCAN": 3.79, "HSE06": 3.93, "PBEsol": 3.7}, "initial-state_part_in_r²SCAN_eV": 3.09, "final-state_part_in_r²SCAN_eV": 0.7}, {"from": "free O3's O bonded to O", "eV": {"r²SCAN": -3.25, "HSE06": -3.12, "PBEsol": -3.26}, "initial-state_part_in_r²SCAN_eV": -0.95, "final-state_part_in_r²SCAN_eV": -2.3}], "in_r²SCAN": {"bader_charge_without_and_with_the_hole_e": [-0.23, -0.11], "species'_gain_of_bader_electrons_with_the_hole": 0.52, "correction_for_the_hole's_images_already_included_eV": 3.33}}, {"line": "O 1s", "atom": "O3", "which_is": "O in O3, bonded to 2 O", "atoms_like_it_with_itself": 1, "bond_lengths_ang": {"O": [1.41, 1.44]}, "height_over_the_clean_face's_outermost_heavy_atom_ang": 1.8, "doubt": "Its energy was slow to settle, probably as electrons drifted into a level that the hole pulls down. So every functional's value may include some or all of that transfer, and a measured line may be split, or lie higher. ", "binding_energy_eV": {"r²SCAN": 538.71, "HSE06": 538.84, "PBEsol": 538.75}, "shifts": [{"from": "the substrate's own line", "eV": {"r²SCAN": 4.0, "HSE06": 4.15, "PBEsol": 3.94}, "initial-state_part_in_r²SCAN_eV": 3.13, "final-state_part_in_r²SCAN_eV": 0.87}, {"from": "free O3's O bonded to 2 O", "eV": {"r²SCAN": -8.59, "HSE06": -8.68, "PBEsol": -8.5}, "initial-state_part_in_r²SCAN_eV": -5.92, "final-state_part_in_r²SCAN_eV": -2.67}], "in_r²SCAN": {"bader_charge_without_and_with_the_hole_e": [-0.06, 0.04], "species'_gain_of_bader_electrons_with_the_hole": 0.41, "correction_for_the_hole's_images_already_included_eV": 3.33}}, {"line": "Hf 4f7/2", "atom": "Hf4", "which_is": "surface Hf bonded to 5 O and N, and to O of the species", "atoms_like_it_with_itself": 1, "bond_lengths_ang": {"O": [2.0, 2.01, 2.16, 2.18, 2.29], "N": [2.44], "species O": [2.12]}, "height_over_the_clean_face's_outermost_heavy_atom_ang": -1.1, "binding_energy_eV": {"r²SCAN": 20.56, "HSE06": 20.55, "PBEsol": 20.18}, "shifts": [{"from": "the substrate's own line", "eV": {"r²SCAN": -0.24, "HSE06": -0.22, "PBEsol": -0.23}, "initial-state_part_in_r²SCAN_eV": -0.39, "final-state_part_in_r²SCAN_eV": 0.15}], "in_r²SCAN": {"bader_charge_without_and_with_the_hole_e": [2.6, 2.72], "correction_for_the_hole's_images_already_included_eV": 3.03}}, {"line": "N 1s", "atom": "N5", "which_is": "surface N bonded to 2 H and Hf, and to O of the species", "atoms_like_it_with_itself": 1, "bond_lengths_ang": {"H": [1.02, 1.02], "Hf": [2.44], "species O": [1.44]}, "hydrogen_bonds": ["donated to O, 2.12 Å from the H"], "height_over_the_clean_face's_outermost_heavy_atom_ang": 0.8, "binding_energy_eV": {"r²SCAN": 405.4, "HSE06": 405.56, "PBEsol": 405.3}, "in_r²SCAN": {"bader_charge_without_and_with_the_hole_e": [-0.76, -0.9], "correction_for_the_hole's_images_already_included_eV": 3.29}}, {"line": "Hf 4f7/2", "atom": "Hf6", "which_is": "surface Hf bonded to 6 O", "atoms_like_it_with_itself": 1, "bond_lengths_ang": {"O": [1.99, 2.01, 2.1, 2.13, 2.14, 2.21]}, "height_over_the_clean_face's_outermost_heavy_atom_ang": -1.7, "binding_energy_eV": {"r²SCAN": 20.82, "HSE06": 20.84, "PBEsol": 20.42}, "shifts": [{"from": "the substrate's own line", "eV": {"r²SCAN": 0.02, "HSE06": 0.07, "PBEsol": 0.01}, "initial-state_part_in_r²SCAN_eV": -0.15, "final-state_part_in_r²SCAN_eV": 0.17}], "in_r²SCAN": {"bader_charge_without_and_with_the_hole_e": [2.61, 2.74], "correction_for_the_hole's_images_already_included_eV": 2.95}}], "agreement_of_the_functionals": {"shifts_whose_sign_they_agree_on": 7, "shifts_whose_sign_they_disagree_on": 0, "other_shifts_within_0.1_eV_of_zero_in_one_or_more": 1, "their_mean_span": "0.12 eV, or 4% of the shifts' mean size"}, "clean_face's_top_atoms'_binding_energies_in_r²SCAN_eV": ["N bonded to 2 H and 2 Hf, 0.0 Å deep: 402.16", "Hf bonded to 5 O and N, 1.3 Å deep: 20.60", "O bonded to H and 2 Hf, 0.9 Å deep: 535.74", "Hf bonded to 6 O and N, 1.6 Å deep: 20.81", "O bonded to 2 Hf, 0.4 Å deep: 534.07", "O bonded to 3 Hf, 1.8 Å deep: 534.58", "O bonded to 4 Hf, 2.9 Å deep: 535.05"], "structure": {"about": "In Å, with z along the outward normal. The atoms with lines are numbered, and the rest of the species and the slab's nearest atoms follow.", "cell_ang": [[10.179, 0.0, 0.0], [0.0, 10.368, 0.0], [0.0, 0.0, 24.0]], "atoms": ["O1 0.00 0.00 0.00", "O2 -0.51 -1.87 1.22", "O3 -0.57 -0.44 1.21", "Hf4 -0.88 -0.85 -1.74", "N5 -1.39 -2.29 0.17", "Hf6 -3.12 -3.65 -2.29", "H -1.21 -3.29 0.06", "H -2.34 -2.20 0.55", "O -4.85 -4.62 -2.47", "O -2.57 -0.02 -1.04", "O 0.29 0.61 -2.47", "O -2.22 -4.86 -0.96", "O -4.08 -2.00 -1.41", "O -1.55 -2.43 -3.04", "O -3.82 -2.93 -4.18", "O 0.90 -2.06 -1.47", "H 1.39 -1.45 -0.90", "O -2.03 -5.12 -3.52", "H -1.05 -8.42 -0.30", "O -1.97 0.11 -3.51", "H -3.48 -1.18 -1.21", "O 2.82 0.04 -1.02", "H -3.61 3.92 -1.00", "N -1.76 -7.74 -0.60", "Hf -3.04 1.56 -2.19", "Hf -5.55 -4.00 -4.48", "Hf -0.97 -6.14 -1.90", "Hf 2.08 1.53 -2.13", "Hf -2.63 -1.40 -4.83", "Hf -0.41 1.21 -4.44"]}, "run_times": ["the ground state of a slab in VASP, in PBEsol and then r²SCAN and then HSE06, with its answer to a field (131 atoms): 2,677 s on 16 vCPUs (AMD EPYC).", "a core hole of a slab in VASP, in PBEsol and then r²SCAN and then HSE06, 6 runs (131 atoms): 1,198 to 2,197 s each on 16 vCPUs (AMD EPYC, Intel Xeon)."]}